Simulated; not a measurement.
{"formula": "Au2O(SeO3)2", "space_group": "Pba2", "property": "band gap", "method": {"name": "HSE06, without phonons or spin–orbit coupling, but for the values that name the coupling", "program": "dft", "known_error": "In our tests on 150 semiconductors to which it gave 1 to 4 eV, HSE06 missed the measured gap by 0.3 eV on average, and was up to about 1 eV too narrow in ionic ones."}, "notes": ["The change that spin–orbit coupling makes to the gap is from HSE06 made self-consistent with it.", "Coordinates of k are in the reciprocal axes of the conventional cell."], "values": {"band_gap_eV": 3.0, "gap_type": "direct", "valence_top_at": "zone-boundary point k = (0, 0, 0.5)", "conduction_bottom_at": "zone-boundary point k = (0, 0, 0.5)", "least_direct_gap_eV": 3.0, "band_gap_with_spin_orbit_eV": 3.04, "gap_type_with_spin_orbit": "indirect, but nearly direct", "least_direct_gap_with_spin_orbit_eV": 3.06}, "structure": {"cell": {"a": 6.911, "b": 11.419, "c": 3.977}, "sites": [["Au", "4c", 0.1927, 0.0645, 0], ["Se", "4c", 0.1059, 0.3271, 0.2644], ["O", "2a", 0, 0, 0.6879], ["O", "4c", 0.0324, 0.2107, 0.0148], ["O", "4c", 0.1223, 0.6247, 0.3614], ["O", "4c", 0.1587, 0.4173, 0.9298]], "relaxed_in": "r²SCAN+rVV10", "starting_structure": "a calculated one from the Materials Project"}, "ground_state": {"method": "r²SCAN+rVV10", "program": "dft", "energy_above_hull_meV_per_atom": 5, "band_gap_eV": 1.69, "band_gap_with_spin_orbit_eV": 1.72, "magnetic_order": "none"}, "run_times": {"this_property": ["HSE06 single point with band energies, 2 runs (22 atoms, bands at 2 k-points): 33 s (18 k-points) and 46 s (30 k-points) on 16 vCPUs (AMD EPYC).", "HSE06+SOC single point with band energies (22 atoms, 18 k-points, bands at 2 k-points): 2.5 min on 32 vCPUs (AMD EPYC).", "Together these used 1.7 vCPU-hours."]}}